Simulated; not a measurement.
{"formula": "Mo2O2(PO4)(P2O7)", "space_group": "C2/c", "property": "relaxed structure and formation energy", "method": {"name": "r²SCAN+U (U = 2.7 eV on Mo)", "program": "dft", "known_error": "On oxides and halides with a U in our tests, it missed measured formation enthalpies by 0.03 eV per atom and volumes by 1% on average. Its competing phases and elements may have used any of our builds. Put on one zero, their energies agreed within 0.13 meV per atom in nine of ten, but about one magnetic run in fifty ended in another state."}, "notes": ["A learned potential took the relaxation's first steps, and DFT finished it. No distortion of lower symmetry was looked for, except any that an order of spins or orbitals brings, so the crystal may be unstable against one.", "The hull is built from a list of measured and predicted phases of these elements, in the same method. Most of those were relaxed by a learned potential and then loosely by DFT, which in a few left the potential's cell as it was.", "The energies of the metals with a U, and of O₂, F₂ and Cl₂, each have a shift that is fitted to measured formation enthalpies.", "A label such as P1 counts that element's sites, in the structure's order.", "The formation energy is relative to Mo's fitted energy, black P (measured enthalpies usually start from red P or else from white P, which lies higher) and O₂'s fitted energy.", "r²SCAN+U can choose the wrong magnetic order, or give one to a crystal that really has none."], "caution": "Some of these results are doubtful; see the notes after them.", "values": {"formation_energy_eV_per_atom": -2.205, "energy_above_hull_meV_per_atom": 21, "band_gap_eV": 0.17, "gap_is_direct": true, "least_direct_gap_eV": 0.17, "density_g_per_cm3": 2.9, "volume_Å3_per_atom": 15.7, "magnetic_order": "ferromagnetic", "kind_of_order_is_decided_in_this_method": false, "net_moment_μB_per_formula_unit": 1.0, "dimensions_of_bonding": 3, "is_polar": false, "nearest_neighbours_Å": {"P–O": 1.48, "Mo–O": 1.66}, "neighbours": {"Mo": "6 O (1 at 1.66 and 5 at 1.96 to 2.21 Å) [MoO₆ octahedron, uneven bonds, angles 82 to 98°]", "P1 and P2": "4 O at 1.48 to 1.61 Å", "O1": "2 P at 1.61 Å (121° apart)", "O2, O3, O4 and O7": "1 P at 1.48 to 1.54 Å and 1 Mo at 1.99 to 2.21 Å (P–O–Mo 132 to 150°)", "O5": "1 P at 1.53 Å and 1 Mo at 1.96 Å (P–O–Mo 143°)", "O6": "1 Mo at 1.66 Å"}, "lowest_mixture_of_other_formulas": [{"formula": "Mo2P4O15", "space_group": "P2_1/c", "share_of_atoms": 0.583, "formation_energy_eV_per_atom": -2.276, "structure_is_from": "the Materials Project"}, {"formula": "Mo2O3(PO4)2", "space_group": "Pnma", "share_of_atoms": 0.417, "formation_energy_eV_per_atom": -2.151, "structure_is_by_analogy": true}], "energy_above_that_mixture_meV_per_atom": 19}, "structure": {"cell": {"a": 10.637, "b": 14.783, "c": 8.86, "beta": 125.79}, "sites": [["Mo", "8f", 0.2461, 0.0917, 0.1707], ["P", "4e", 0, 0.0078, 0.25], ["P", "8f", 0.0522, 0.2867, 0.9359], ["O", "4e", 0, 0.7668, 0.25], ["O", "8f", 0.066, 0.0511, 0.9223], ["O", "8f", 0.0936, 0.3361, 0.6104], ["O", "8f", 0.1136, 0.2192, 0.0877], ["O", "8f", 0.1285, 0.0671, 0.2735], ["O", "8f", 0.1564, 0.4953, 0.2697], ["O", "8f", 0.1716, 0.3562, 0.9651]], "relaxed_in": "r²SCAN+U (U = 2.7 eV on Mo)", "before_relaxation": {"source": "a calculated one from the Materials Project", "space_group": "C2/c", "cell": {"a": 10.68, "b": 14.578, "c": 8.789, "beta": 126.07}, "sites": [["Mo", "8f", 0.2473, 0.0899, 0.1747], ["P", "4e", 0, 0.0081, 0.25], ["P", "8f", 0.055, 0.2889, 0.9387], ["O", "4e", 0, 0.7651, 0.25], ["O", "8f", 0.0654, 0.0514, 0.9236], ["O", "8f", 0.0898, 0.3381, 0.6049], ["O", "8f", 0.1209, 0.2213, 0.0933], ["O", "8f", 0.1289, 0.0682, 0.2764], ["O", "8f", 0.1594, 0.491, 0.266], ["O", "8f", 0.1704, 0.3605, 0.963]]}}, "notes_on_the_results": {"notes": ["Through its 6 O, Mo shares corners with 5 P. Through its 4 O, P1 shares corners with 4 Mo. Through its 4 O, P2 shares corners with 3 Mo and 1 P (P–O–P 121°).", "The crystal lies 21 meV per atom above another structure of this formula, one from the Materials Project in space group P2_1/c. That structure has a formation energy of −2.225 eV per atom and 15.6 Å³ per atom, and is listed with 72 atoms in its primitive cell. On its own mesh of k-points, that structure's gap is 1.0 eV in r²SCAN+U (a full calculation may find another magnetic order, and a gap that differs by about 1 eV).", "The magnetic order is undecided, since the lowest states are too close to rank with confidence.", "Occupations of the d shells' natural orbitals, out of 1 for each spin, with U = 2.7 eV on Mo: Mo, majority 0.71, 0.42, 0.39, 0.38, 0.33 and minority 0.40, 0.35, 0.34, 0.33, 0.19.", "The electrons with a U may settle in several states, and this is the lowest that a search found in this cell.", "The band gap is direct, at the zone-boundary point k = (0.5, 0.5, 0). Both edges of the gap belong to the majority spin. The conduction bands are as low at Γ, to within 0.01 eV. Here k is in the reciprocal axes of the conventional cell.", "Where a spin is spread over several atoms, as here, the gap in r²SCAN+U was mostly from a tenth to nearly all of HSE06's in our tests."]}, "run_times": {"relaxation_and_ground_state": ["The learned potential PET-MAD, first guess at the structure, which DFT may not use (36 atoms): 21 s on 4 vCPUs (AMD EPYC).", "r²SCAN+U single point, 15 runs: from 6 s (36 atoms, 12 k-points, spin-polarised, light settings) to 66 s (36 atoms, 96 k-points, spin-polarised) on 16 vCPUs, summing to 7.5 min.", "r²SCAN+U search for the lowest filling of the orbitals, 2 runs (36 atoms, 4 k-points, spin-polarised, light settings): 32 s to 6.2 min each on 4 vCPUs (Intel Xeon).", "r²SCAN+U relaxation (36 atoms, 36 k-points, spin-polarised, 8 steps): 78 s on 16 vCPUs (Intel Xeon).", "r²SCAN+U single point, 6 runs (spin-polarised, light settings): from 42 s to 2.8 min (both of those: 72 atoms, 16 k-points) on 16 vCPUs, summing to 10 min.", "r²SCAN+U single point (144 atoms, 16 k-points, spin-polarised, light settings): 7.1 min on 32 vCPUs (Intel Xeon).", "r²SCAN+U single point with band energies, 3 runs (36 atoms, 80 k-points, spin-polarised): from 91 s (bands at 30 k-points) to 2.0 min (bands at 54 k-points) on 16 vCPUs (Intel Xeon), summing to 5.3 min.", "Together these used 11 vCPU-hours."]}}